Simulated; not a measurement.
{"formula": "CuVO3", "space_group": "R-3", "property": "point defect", "of": {"defect": "interstitial O"}, "method": {"name": "HSE06 supercell at one k-point, with the atoms held where r²SCAN left them after a search in PBEsol, and corrected for its size", "program": "VASP 6.6.1, with our DFT code for the band gap and the permittivities, and pydefect 0.10.1 for the correction", "known_error": "This sort of defect wasn't checked systematically, but donors' levels deeper than 0.1 eV were 0.3 eV from measured ones on average, and anion vacancies' 0.5 eV."}, "notes": ["Charges from 0 to −2 were calculated, in a supercell of 80 atoms whose images lie 9.9 Å apart. There, at one mean-value k-point, away from Γ, VASP relaxed eleven defect structures with PBEsol, and then, with r²SCAN, the best at each charge that the defect held. A relaxation stops, often at its first step in the second functional, once it is predicted to gain under 4 meV more in the first or 8 meV in the second, and that gain is counted. One that runs out of steps may have up to 50 meV left. The size correction (after Kumagai and Oba) uses a static permittivity of 17 to 46 by axis.", "Only its likeliest places were calculated, so a lower one may have been missed.", "The remaining notes are on the crystal's structure and ground state.", "r²SCAN puts Cu's and Ag's filled d levels too high, so such a compound's gap is typically 0.8 to 1.5 eV too narrow, and can close."], "caution": "Some of these results are doubtful; see the notes after them.", "values": {"stable_charges": null, "transition_levels": null}, "structure": {"cell": {"a": 4.929, "c": 14.059}, "sites": [["Cu", "6c", 0, 0, 0.1415], ["V", "6c", 0, 0, 0.3552], ["O", "18f", 0.0078, 0.37, 0.9237]], "relaxed_in": "r²SCAN", "starting_structure": "a calculated one from the Materials Project"}, "ground_state": {"method": "r²SCAN", "program": "our DFT code", "energy_above_hull_meV_per_atom": 0, "magnetic_order": "none"}, "notes_on_the_results": {"notes": ["VASP then ran HSE06 on three of the defect's structures and on the perfect cell, with the atoms held. Those are the states that were stable in r²SCAN or might become so, and the hybrid hasn't tested any other charge. The valence-band top is the perfect cell's highest level, moved by r²SCAN's step from its k-point to the true top, and the gap of 1.5 eV is HSE06's by our DFT code.", "Its levels in HSE06 aren't settled, since not every run finished soundly.", "Counting from the valence-band top, the study from r²SCAN's energies, in the same gap, has (0/−2) unsettled at 0.62 eV.", "These further numbers aren't settled. By HSE06's own states, at 0 and −2, (0/−2) lies 0.60 eV above the valence-band top."]}, "run_times": {"this_property": ["Our DFT code, r²SCAN single point (10 atoms, 98 k-points): 5 s on 4 vCPUs (AMD EPYC).", "Our DFT code, HSE06 single point with band energies (10 atoms, 196 k-points, bands at 6 k-points): 85 s on 16 vCPUs (AMD EPYC).", "Our DFT code, r²SCAN single point with band energies (10 atoms, 200 k-points, bands at 4 k-points): 5 s on 4 vCPUs (AMD EPYC).", "Our DFT code, r²SCAN DFPT Γ-point phonons, permittivity and Born charges with their ground state (10 atoms, 432 k-points, further k-points of its own for the field's response): 3.4 min on 4 vCPUs (Intel Xeon Platinum 8259CL).", "pydefect, finite-size charge corrections, 9 runs: 2 to 3 s each on 4 vCPUs, summing to 23 s.", "Its runs, timed or not, include those on the perfect crystal, and the semilocal search for the defect's structures."]}}